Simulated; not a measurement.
{"step": "IrCp(CO)2* → IrCp(CO)* + CO*", "abbreviations": {"Cp": "cyclopentadienyl, C5H5"}, "face": "IrAl(110)", "about": "Part of a network of reactions for the thermal atomic layer deposition of IrAl on itself. The slab was cut from the crystal at rev-vdW-DF2's lattice (a = 3.006 Å), and is 6.5 Å thick, with its lowest 50% of atoms held and Al and Ir outermost. In rev-vdW-DF2 it had the lowest surface energy, by only 1 to 3%, of 8 endings of 5 low-index faces that aren't polar, each in its smallest cell, at chemical potentials midway between those of the film's equilibria with its two neighbouring solids. In rev-vdW-DF2's tests of this slab with Cl, CO and an adatom, a finer k-mesh than the energies' moved an energy of adsorption by up to 0.04 eV (2.2%), a wider cell (where the site was the same) by 0.02 eV (1.0%), and more held layers by 0.08 eV (4.1%), where the percentages are of those energies' mean size.", "method": "Plane-wave PAW DFT in our DFT code. rev-vdW-DF2 made the structures and vibrations, from starts that learned potentials proposed, and r²SCAN+rVV10, optB88-vdW and RPBE are single points on those structures. optB88-vdW is close kin to rev-vdW-DF2, so their agreement shows little, and RPBE has no dispersion, so it binds large fragments too weakly. A star marks what is adsorbed. Each fragment is alone in its cell on a clean face, where a film that grows is crowded and rough. Energies are electronic, with no zero-point energy unless they say so. The slab is Al56Ir56, with its lowest 56 atoms held, in a cell of 1.79 nm² by 25 Å, with a dipole correction. Its k-mesh is 2×2 shifted for structures and 2×2 shifted for energies, which are extrapolated from a Gaussian smearing of 0.2 eV. Each energy had a search for lower electronic states. rev-vdW-DF2's also tested for a magnet, and the other methods have spin only where it found one. Wavenumbers are with the slab held still, so by the reduced mass the stretch of a bond to one of its atoms is too low, by up to about half where that atom is much the lighter. Reactants and products are each at their lowest found, and apart, from runs that aren't among those timed here. For a metal complex that any cycle doses, a whole silane, H2, O2, O3 and N2O, that is only among the forms in which it lands from the gas. Free molecules and solids were relaxed in rev-vdW-DF2 too, in cells and meshes of their own, and each method has one cutoff for them and the slab. Atoms count as bonded within 1.22 times the sum of their covalent radii plus 0.1 Å, and hollows of different stacking aren't told apart.", "search": "The learned potential PET-MAD began 18 scans and 40 guesses with the bonds half made, and refined the lowest, which it also tried at 24 other places. Another learned potential climbed from 32 copies of the lowest tops. DFT tried 4 of the lowest paths, and a lower one may exist. Moves between sites and conformers are taken to be faster than the step. One calculator jumped between all these structures, which is the likely cause of any warning on its trajectory's energy.", "known_errors": ["Against 15 barriers of small molecules on Ru, Rh, Ir and NiAl, derived from measurements (three are those of functionals that match molecular beams, one of them RPBE), the mean absolute error was 0.41 eV (46% of the mean size) in rev-vdW-DF2, 0.50 (55%) in r²SCAN+rVV10, 0.35 (39%) in optB88-vdW and 0.16 (18%) in RPBE. On average rev-vdW-DF2 put the 7 from the gas 0.56 eV (77%) too low, the 5 splittings on the surface 0.29 eV (31%) too low and the 3 recombinations 0.28 eV (22%) too high. In rev-vdW-DF2, 29 differences between them of over 0.2 eV (0.87 on average) were 58% off, and 86% had the right sign. So rev-vdW-DF2 missed our pass mark (0.2 eV and 25%, with differences under 50% off and 85% right in sign). RPBE met it. Trends between faces are barely tested. No measured case had a halogen, a precursor or a large ligand, or was on Mo or a silicide.", "In all 26 whole reactions that were checked against tabulated enthalpies (of metal halides, carbonyls and RuO₄), all four methods put the way from the gaseous precursor to the film too far uphill, by a mean 1.6 to 1.9 eV a molecule (47% to 57% of the mean size). Their spread doesn't show this error, and how it's shared among the steps is unknown.", "A random 162 steps were searched again on PET-MAD alone, about three times as hard and from another seed. In rev-vdW-DF2 its top was over 0.1 eV lower (about 14% of a typical barrier) in 24, and that much higher in 11. Only 10 of the lower ones were converged saddles that lead to the products, and those were at most 0.5 eV lower.", "As a test of the program alone, VASP made r²SCAN+rVV10 single points on the same structures for 1099 steps of smaller fragments without spin. Its barriers differed from our DFT code's by a mean 0.004 eV (0.6% of their mean size), and by at most 0.03."], "outcome": "The top is a saddle that was converged on DFT's forces, with a negative curvature along its mode. DFT relaxations from its two sides gave the structures before and after it. Those could stop at 0.05 eV/Å, so either may be a shelf and no true minimum.", "top_above_the_reactants_eV": {"rev-vdW-DF2": 0.27, "r²SCAN+rVV10": 0.23, "optB88-vdW": 0.23, "RPBE": 0.19, "range": "0.08 eV, 35% of their mean size (0.04 eV without RPBE)"}, "top_above_the_free_molecule_eV": {"rev-vdW-DF2": -2.6, "r²SCAN+rVV10": -3.06, "optB88-vdW": -2.53, "RPBE": -1.05, "range": "2.01 eV, 87% of their mean size (0.53 eV without RPBE)", "signs": "agree"}, "reaction_energy_eV": {"rev-vdW-DF2": -0.61, "r²SCAN+rVV10": -0.66, "optB88-vdW": -0.64, "RPBE": -0.72, "range": "0.11 eV, 17% of their mean size (0.05 eV without RPBE)", "signs": "agree"}, "rates": {"about": "By transition-state theory, at kT/h over the highest in free energy of the top and the two sides, with no tunnelling, diffusion or count of equivalent paths. Where two fragments meet, a constant is per site, and is to be multiplied by both coverages. The adsorbate's atoms vibrate harmonically on a rigid slab, with imaginary modes and those under 50 cm⁻¹ raised to that, which understates the entropy of what is loosely bound.", "°C": [200, 300, 400], "forward": {"rev-vdW-DF2_zero_point_change_to_the_top_eV": 0.0, "rev-vdW-DF2_prefactor_over_the_top_at_300_°C_per_s": "5.1e+12", "log10_rate_constant_per_s": {"rev-vdW-DF2": [9.9, 10.4, 10.8], "r²SCAN+rVV10": [10.3, 10.7, 11.0], "optB88-vdW": [10.3, 10.7, 11.0], "RPBE": [10.7, 11.1, 11.4], "range": [0.8, 0.7, 0.6], "range_without_RPBE": [0.4, 0.3, 0.2]}}, "backward": {"rev-vdW-DF2_zero_point_change_to_the_top_eV": 0.01, "rev-vdW-DF2_prefactor_over_the_top_at_300_°C_per_s": "6.4e+11", "log10_rate_constant_per_s": {"rev-vdW-DF2": [2.4, 4.0, 5.2], "r²SCAN+rVV10": [2.2, 3.9, 5.0], "optB88-vdW": [2.5, 4.1, 5.2], "RPBE": [2.1, 3.8, 4.9], "range": [0.4, 0.3, 0.3], "range_without_RPBE": [0.3, 0.2, 0.2]}}, "from_the_gas": {"about": "Of an ideal gas that is trapped at every collision, and then either leaves or takes this step, on 15 sites a nm².", "collisions_per_site_and_s_at_10_Pa": [4600.0, 4100.0, 3800.0], "log10_chance_per_collision": {"rev-vdW-DF2": [0.0, 0.0, 0.0], "r²SCAN+rVV10": [0.0, 0.0, 0.0], "optB88-vdW": [0.0, 0.0, 0.0], "RPBE": [0.0, 0.0, 0.0], "range": [0.0, 0.0, 0.0], "range_without_RPBE": [0.0, 0.0, 0.0]}}}, "in_rev-vdW-DF2": {"apart": {"IrCp(CO)2*": "Ir to 1 Al and 2 Ir; C to 1 Ir (×2)", "IrCp(CO)*": "Ir to 2 Al and 2 Ir; C to 1 Ir", "CO*": "C to 1 Ir"}, "along_the_path": {"before": {"eV_against_the_top_on_the_structures_mesh": -0.27, "parting_Ir1–C12_Å": 2.06, "bonded": "Ir to 1 Al and 2 Ir; C to 1 Ir (×2)"}, "top": {"eV_against_the_top_on_the_structures_mesh": 0.0, "parting_Ir1–C12_Å": 3.1, "bonded": "Ir to 1 Al and 1 Ir; C to 1 Ir (×2)"}, "after": {"eV_against_the_top_on_the_structures_mesh": -0.83, "parting_Ir1–C12_Å": 3.81, "bonded": "Ir to 2 Al and 2 Ir; C to 1 Ir (×2)"}}, "at_the_top": {"bonds_to_the_slab_Å": {"Ir1–Al(s)": [2.49], "Ir1–Ir(s)": [2.67], "C12–Ir(s)": [1.86], "C14–Ir(s)": [2.01]}, "own_bonds_Å": {"Ir1–C2": 2.24, "Ir1–C4": 2.25, "C2–C4": 1.44, "Ir1–C6": 2.22, "C4–C6": 1.43, "Ir1–C8": 2.23, "C6–C8": 1.45, "Ir1–C10": 2.3, "C2–C10": 1.43, "C8–C10": 1.43, "C12–O13": 1.16, "Ir1–C14": 2.0, "C14–O15": 1.2}, "bader_charge_e": -0.74, "bader_charges_e": {"Ir1": -0.16, "C2": -0.08, "C4": -0.07, "C6": -0.07, "C8": -0.08, "C10": -0.09, "C12": 0.87, "O13": -1.12, "C14": 0.72, "O15": -1.13}, "work_function_eV": {"clean": 5.18, "with_it": 4.61}, "d_band_centre_of_the_bonded_atoms_when_clean_eV": -1.7, "largest_move_of_a_slab_atom_Å": 0.33, "wavenumbers_cm-1": "28i 45 63 66 70 87 102 120 127 229 296 305 331 409 443 445 474 482 538 546 592 798 801 808 817 862 900 908 980 995 1037 1041 1097 1241 1322 1327 1389 1407 1717 1946 3128 3136 3145 3150 3163", "structure_Å": "Ir1 0.00 0.00 2.05; C2 -0.61 -1.50 3.59; H3 -1.55 -2.05 3.53; C4 -0.42 -0.24 4.25; H5 -1.20 0.35 4.74; C6 0.94 0.14 4.06; H7 1.40 1.07 4.39; C8 1.60 -0.91 3.31; H9 2.64 -0.92 3.01; C10 0.65 -1.95 3.08; H11 0.83 -2.88 2.55; C12 -3.09 -0.18 1.88; O13 -3.49 -0.14 2.97; C14 -0.37 1.96 1.87; O15 -0.54 2.86 2.64; Al(s) -0.02 -1.25 -0.10; Ir(s) -0.13 1.60 -0.09; Ir(s) -2.57 -0.29 0.09"}}, "notes": ["Whatever has over nine atoms other than H is in a wider cell than the rest. Each energy is taken against its own cell's clean slab."], "run_times": ["a search for a fragment's poses with the learned potential PET-MAD (127 atoms): 1,507 s on 16 vCPUs (AMD EPYC).", "a search for a step's saddles with the learned potential PET-MAD (127 atoms): 1,275 s on 16 vCPUs (Intel Xeon).", "rev-vdW-DF2 search for a saddle and its ends in our DFT code, with the learned potential PET-MAD choosing the steps, 2 runs (127 atoms): 541 to 2,769 s each on 16 vCPUs (AMD EPYC, Intel Xeon).", "rev-vdW-DF2 relaxation of a slab in our DFT code (112 atoms): 81 s on 16 vCPUs (AMD EPYC).", "rev-vdW-DF2 single point on a slab in our DFT code, with a search for lower electronic states, 3 runs (112 to 127 atoms): 57 to 543 s each on 16 vCPUs (AMD EPYC).", "r²SCAN+rVV10 single point on a slab in our DFT code, with a search for lower electronic states, 2 runs (112 to 127 atoms): 245 to 381 s each on 16 vCPUs (AMD EPYC, Intel Xeon).", "optB88-vdW single point on a slab in our DFT code, with a search for lower electronic states, 2 runs (112 to 127 atoms): 75 to 87 s each on 16 vCPUs (AMD EPYC, Intel Xeon).", "RPBE single point on a slab in our DFT code, with a search for lower electronic states, 2 runs (112 to 127 atoms): 37 to 50 s each on 16 vCPUs (AMD EPYC).", "searches for saddles and their ends with a learned potential, and not DFT (127 atoms): 45 s on one shared H100.", "rev-vdW-DF2 force constants of an adsorbate by finite differences in our DFT code, 3 runs (127 atoms): 885 to 1,789 s each on 16 vCPUs (AMD EPYC, Intel Xeon)."]}